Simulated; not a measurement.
{"formula": "CaRhBi", "space_group": "Pnma", "property": "relaxed structure and formation energy", "method": {"name": "r²SCAN", "program": "dft", "known_error": "On compounds other than oxides and halides in our tests, it missed measured formation enthalpies by 0.06 eV per atom and volumes by 1.6% on average. Its competing phases and elements may have used any of our builds. Put on one zero, their energies agreed within 0.13 meV per atom in nine of ten, but about one magnetic run in fifty ended in another state."}, "notes": ["A learned potential took the relaxation's first steps, and DFT finished it. No distortion of lower symmetry was looked for, except any that an order of spins or orbitals brings, so the crystal may be unstable against one.", "The values with spin–orbit coupling rest on a further run, with no atom moved. All the others leave it out. In our tests on four compounds of Pb, formation energies lay 0.12 eV per atom below measured enthalpies on average without the coupling, and 0.03 below with it.", "The hull is built from a list of measured and predicted phases of these elements, in the same method. Most of those were relaxed by a learned potential and then loosely by DFT, which in a few left the potential's cell as it was.", "In our tests the cohesive energies of 22 transition metals missed by 0.4 eV per atom on average, and a compound carries its elements' errors in proportion.", "Without spin–orbit coupling, which lowers free atoms of Tl, Pb, Bi and Po, the cohesive energy is too high.", "The states at the Fermi level are averaged over about 0.1 eV.", "The formation energy is relative to fcc Ca, fcc Rh and rhombohedral Bi.", "Our list of phases has no other structure of this formula, so none was compared."], "structure": {"cell": {"a": 7.41, "b": 4.711, "c": 7.948}, "sites": [["Ca", "4c", 0.0148, 0.25, 0.1987], ["Rh", "4c", 0.3052, 0.25, 0.9133], ["Bi", "4c", 0.1873, 0.25, 0.5876]], "relaxed_in": "r²SCAN", "before_relaxation": {"source": "a calculated one, made by putting other elements into a structure from the Materials Project or the Crystallography Open Database and relaxing it with the learned potential PET-OMat", "space_group": "Pnma", "cell": {"a": 7.432, "b": 4.76, "c": 8.033}, "sites": [["Ca", "4c", 0.0134, 0.25, 0.1958], ["Rh", "4c", 0.3034, 0.25, 0.9153], ["Bi", "4c", 0.1839, 0.25, 0.5892]]}}, "values": {"formation_energy_eV_per_atom": -0.648, "energy_above_hull_meV_per_atom": 21, "cohesive_energy_eV_per_atom": 3.92, "band_gap_eV": 0.0, "states_at_fermi_level_per_eV_per_atom": 0.51, "unenhanced_sommerfeld_coefficient_mJ_per_K2_per_mol_of_atoms": 1.2, "density_g_per_cm3": 8.43, "volume_Å3_per_atom": 23.12, "magnetic_order": "none", "formation_energy_with_spin_orbit_eV_per_atom": -0.609, "band_gap_with_spin_orbit_eV": 0.0, "states_at_fermi_level_with_spin_orbit_per_eV_per_atom": 0.52, "dimensions_of_bonding": 3, "is_polar": false, "nearest_neighbours_Å": {"Rh–Bi": 2.73, "Ca–Rh": 3.13}, "neighbours": {"Ca": "6 Rh at 3.13 to 3.46 Å, 6 Bi at 3.27 to 3.35 Å and 4 Ca (2 at 3.79 and 2 at 3.95 Å)", "Rh": "4 Bi (3 at 2.73 and 1 at 2.83 Å) and 6 Ca at 3.13 to 3.46 Å", "Bi": "4 Rh (3 at 2.73 and 1 at 2.83 Å) and 6 Ca at 3.27 to 3.35 Å"}, "shortest_distances_of_other_pairs_Å": {"Bi–Bi": 3.9, "Rh–Rh": 3.97}, "lowest_mixture_of_other_formulas": [{"formula": "Ca4Rh7Bi6", "space_group": "Im-3m", "share_of_atoms": 0.667, "formation_energy_eV_per_atom": -0.555, "structure_is_from": "Alexandria"}, {"formula": "Ca3Bi2", "space_group": "Pnma", "share_of_atoms": 0.245, "formation_energy_eV_per_atom": -1.056, "structure_is_from": "our own calculations"}, {"formula": "CaRh2", "space_group": "P6_3/mmc", "share_of_atoms": 0.088, "formation_energy_eV_per_atom": -0.448, "structure_is_by_analogy": true}], "energy_above_that_mixture_meV_per_atom": 21}, "notes_on_the_results": {"notes": ["The relaxed crystal is itself among the listed phases, one from OQMD.", "No lower state came from starting with parallel or opposed spins."]}, "run_times": {"relaxation_and_ground_state": ["r²SCAN single point, 7 runs (12 atoms): from 18 s (128 k-points, light settings) to 57 s (128 k-points, spin-polarised, light settings) on 4 vCPUs (AMD EPYC), summing to 3.9 min.", "r²SCAN single point, 4 runs: from 12 s (12 atoms, 128 k-points, spin-polarised, light settings) to 29 s (24 atoms, 64 k-points, spin-polarised, light settings) on 16 vCPUs (AMD EPYC), summing to 80 s.", "r²SCAN relaxation (12 atoms, 144 k-points, 6 steps): 15 s on 16 vCPUs (AMD EPYC).", "r²SCAN single point with band energies (12 atoms, 168 k-points, bands at 141 k-points): 19 s on 16 vCPUs (AMD EPYC).", "r²SCAN single point with density of states (12 atoms, 72 k-points, 576-point k-mesh for the density of states): 14 s on 16 vCPUs (AMD EPYC).", "r²SCAN+SOC single point with density of states (12 atoms, 72 k-points, 576-point k-mesh for the density of states): 42 s on 16 vCPUs (AMD EPYC).", "Together these used 61 vCPU-minutes."]}}